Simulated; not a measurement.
{"formula": "CsLa(CO3)2", "space_group": "C2/c", "property": "electric field gradients and quadrupole couplings", "method": {"name": "r²SCAN", "program": "dft", "known_error": "In our tests on 74 crystals, 83 quadrupole couplings of various elements lay typically 10% from the measured ones, and within 25% four times in five, though small ones can be far off."}, "notes": ["The gradients are for atoms at rest. Vzz is the tensor's principal value of largest size. A coupling is the size of eQVzz/h, for the isotope's tabulated quadrupole moment Q (Stone, IAEA, INDC(NDS)-0833, 2021). A site's number counts its element's sites in the structure's order.", "The remaining notes are on the crystal's structure and ground state.", "The gap in r²SCAN is typically 20 to 30% too narrow, by our tests."], "caution": "Some of these results are doubtful; see the notes after them.", "structure": {"cell": {"a": 9.294, "b": 9.745, "c": 7.517, "beta": 111.71}, "sites": [["Cs", "4e", 0, 0.1088, 0.25], ["La", "4e", 0, 0.604, 0.25], ["C", "8f", 0.2236, 0.3809, 0.2483], ["O", "8f", 0.0896, 0.3838, 0.1069], ["O", "8f", 0.1775, 0.2123, 0.7398], ["O", "8f", 0.2499, 0.0246, 0.6247]], "relaxed_in": "r²SCAN", "starting_structure": "a calculated one from the Alexandria database"}, "values": {"sites": {"Cs": {"Vzz_1e21_V_per_m2": 3.06, "asymmetry": 0.99, "isotope": "133Cs", "quadrupole_coupling_size_MHz": 0.253, "highest_NQR_line_MHz": 0.049}, "La": {"Vzz_1e21_V_per_m2": -9.42, "asymmetry": 0.72, "Vzz_axis": "at 62° to its shortest bond (to O)", "isotope": "139La", "quadrupole_coupling_size_MHz": 46.9, "highest_NQR_line_MHz": 9.5}, "C": {"Vzz_1e21_V_per_m2": 2.9, "asymmetry": 0.19}, "O1": {"Vzz_1e21_V_per_m2": 12.0, "asymmetry": 0.67, "isotope": "17O", "quadrupole_coupling_size_MHz": 7.45, "highest_NQR_line_MHz": 2.08}, "O2": {"Vzz_1e21_V_per_m2": -12.3, "asymmetry": 0.92, "isotope": "17O", "quadrupole_coupling_size_MHz": 7.64, "highest_NQR_line_MHz": 2.05}, "O3": {"Vzz_1e21_V_per_m2": 11.2, "asymmetry": 0.98, "isotope": "17O", "quadrupole_coupling_size_MHz": 6.91, "highest_NQR_line_MHz": 1.83}}}, "ground_state": {"method": "r²SCAN", "program": "dft", "energy_above_hull_meV_per_atom": 7, "magnetic_order": "none"}, "notes_on_the_results": {"notes": ["Where the asymmetry is near 1, Vzz's sign and axis say little.", "The remaining notes are on the crystal's structure and ground state.", "The crystal lies 7 meV per atom above another structure of this formula, one built by analogy with a form of CsPrC₂O₆, in space group P-1."]}, "run_times": {"this_property": ["r²SCAN single point with electric field gradients (20 atoms, 144 k-points): 12 s on 16 vCPUs (AMD EPYC)."]}}